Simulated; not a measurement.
{"formula": "La2MnCuAs2O2", "space_group": "P-4m2", "property": "lattice thermal conductivity", "of": {"temperature_K": 600}, "method": {"name": "the phonons' Boltzmann equation with three-phonon, four-phonon and isotope scattering but none by electrons or spins, and wave-like tunnelling between branches, on forces from r²SCAN", "program": "The DFT code, phono3py 4.13 and FourPhonon 1.3, with our own scripts for the force constants", "known_error": "In our test on six metals, against the lattice's part in published calculations that have the electrons' scattering, three came within 15% and three were about 2 to 4 times too high, and four carbides and nitrides that we checked for their high values were 4 to 9 times too high."}, "notes": ["The crystal is taken as perfectly ordered, and any mixing of its elements on one kind of site, as in a solid solution, would usually lower the conductivity, and greatly if their masses differ widely.", "The conductivity is a mean over directions, for the perfect lattice as it is at 0 K, whether or not that survives to this temperature.", "The force constants were fitted to the forces in 140 randomly displaced supercells, without the long-range forces of Born charges, which need a gap.", "The forces are those of the ferromagnetic state that was calculated, at 0 K. Heat that the spins carry is left out, and so is their scattering of phonons. That scattering would lower the lattice's part, above all where the spins are disordered.", "In r²SCAN the crystal has no gap, or one of under 0.1 eV. Heat that electrons carry, which is most of a good metal's, is left out, and so is their scattering of phonons. In our test, InAs, InSb and black phosphorus, whose calculated gaps are under 0.1 eV, came within 13% of their measured conductivities. Cu, TiC and θ-TaN came within 15% of the lattice's part in published calculations that have that scattering, but W was 4 times as high. Al was about 2 to 3.5 times as high as published even without it. TiN, HfN, TaC and NbC, which were checked for their high values, were 4 to 9 times as high as published lattice parts.", "The strongest bonds set the cubic forces' share, which says little of a loosely held atom.", "The carriers' medians are weighted by the heat that each mode carries, and that of the free path needn't be the product of the other two. These medians follow whichever modes still carry the heat, so more scattering can raise them.", "The carriers' speed along a direction is only its part that way, and the figures that name no direction are of the mean.", "Branches are counted from the lowest at each wavevector.", "The phonons' mesh has 1,183 wavevectors, and a listed mode's share of the heat is that of all its equivalent wavevectors together. The modes nearest Γ also stand for the longer waves that the mesh misses, so their shares, and those of the lowest frequencies, depend on the mesh. The four-phonon rates are sampled at random, so the lifetime and share of a mode that is scattered mostly that way can be far off.", "Tunnelling between branches is in the conductivity, and is left out of the shares of the heat and of the medians.", "The heat capacity and the diffusivity too are the vibrations' alone.", "The supercells' electrons are smeared by 0.2 eV, which weakens any anomaly that comes from the Fermi surface.", "Wavevectors q are in the reciprocal axes of the conventional cell.", "The remaining notes are on the crystal's structure and ground state.", "r²SCAN can give a metal moments that are too large, or that the real one lacks, and can choose the wrong order."], "caution": "Some of these results are doubtful; see the notes after them.", "structure": {"cell": {"a": 4.099, "c": 8.883}, "sites": [["La", "2g", 0, 0.5, 0.3636], ["Mn", "1a", 0, 0, 0], ["Cu", "1b", 0.5, 0.5, 0], ["As", "2g", 0, 0.5, 0.8411], ["O", "1c", 0.5, 0.5, 0.5], ["O", "1d", 0, 0, 0.5]], "relaxed_in": "r²SCAN", "starting_structure": "a calculated one from the Open Quantum Materials Database"}, "values": {"conductivity_W_per_m_K": 2.9, "conductivity_by_axis_W_per_m_K": {"a": 3.7, "b": 3.7, "c": 1.3}, "isotopically_pure_conductivity_W_per_m_K": 2.9, "conductivity_in_100_nm_grains_W_per_m_K": 2.3, "conductivity_by_axis_within_one_100_nm_grain_W_per_m_K": {"a": 3.0, "b": 3.0, "c": 0.8}, "frequency_below_which_heat_is_carried_in_100_nm_grains_cm-1": {"50%": 73, "90%": 365}, "percent_of_heat_by_the_lowest_three_branches_in_100_nm_grains": 53, "lattice_thermal_diffusivity_mm2_per_s": 1.3, "isochoric_heat_capacity_MJ_per_m3_K": 2.17, "heat_carriers": {"median_free_path_nm": 10, "median_speed_km_per_s": 2.3, "median_lifetime_ps": 5.0, "percent_of_heat_capacity_that_carries_half_the_heat": 2.3}, "heat_carriers_along_the_best_direction": {"median_speed_km_per_s": 1.8, "median_lifetime_ps": 4.3, "percent_of_heat_capacity_that_carries_half_the_heat": 2.2}, "heat_carriers_along_the_worst_direction": {"median_speed_km_per_s": 1.9, "median_lifetime_ps": 19, "percent_of_heat_capacity_that_carries_half_the_heat": 0.16}, "frequency_below_which_heat_is_carried_cm-1": {"50%": 59, "90%": 350}, "percent_of_heat_by_frequency_cm-1": {"0 to 50": 43, "50 to 100": 32, "100 to 150": 6, "150 to 200": 2, "200 to 250": 0, "250 to 300": 1, "300 to 350": 7, "350 to 400": 6, "over 400": 4}, "percent_of_heat_by_branch": {"1": 16, "2": 22, "3": 25, "4": 5, "5": 5, "6": 3, "7 to 24": 25}, "modes_that_carry_the_most_heat": [{"branch": 3, "at": "q = (1/13, 0, 0)", "equivalent_wavevectors": 4, "frequency_cm-1": 30, "speed_km_per_s": 4.6, "lifetime_ps": 39, "percent_of_heat": 5.6}, {"branch": 3, "at": "q = (0, 0, 1/7)", "equivalent_wavevectors": 2, "frequency_cm-1": 20, "speed_km_per_s": 3.7, "lifetime_ps": 85, "percent_of_heat": 3.1}, {"branch": 3, "at": "q = (1/13, 0, 1/7)", "equivalent_wavevectors": 8, "frequency_cm-1": 37, "speed_km_per_s": 4.2, "lifetime_ps": 15, "percent_of_heat": 2.9}, {"branch": 2, "at": "q = (1/13, 1/13, 0)", "equivalent_wavevectors": 4, "frequency_cm-1": 26, "speed_km_per_s": 2.8, "lifetime_ps": 44, "percent_of_heat": 2.0}, {"branch": 1, "at": "q = (1/13, 0, 1/7)", "equivalent_wavevectors": 8, "frequency_cm-1": 18, "speed_km_per_s": 2.1, "lifetime_ps": 40, "percent_of_heat": 2.0}, {"branch": 2, "at": "q = (1/13, 0, 0)", "equivalent_wavevectors": 4, "frequency_cm-1": 18, "speed_km_per_s": 2.8, "lifetime_ps": 38, "percent_of_heat": 1.9}, {"branch": 2, "at": "q = (1/13, 1/13, 1/7)", "equivalent_wavevectors": 8, "frequency_cm-1": 29, "speed_km_per_s": 2.7, "lifetime_ps": 24, "percent_of_heat": 1.8}, {"branch": 3, "at": "q = (1/13, 1/13, 1/7)", "equivalent_wavevectors": 8, "frequency_cm-1": 46, "speed_km_per_s": 4.0, "lifetime_ps": 11, "percent_of_heat": 1.6}], "heat_capacity_weighted_anharmonic_linewidth_percent_of_frequency": 4.7, "that_linewidth_without_four_phonon_scattering_percent": 2.8, "cubic_forces_at_classical_thermal_displacements_percent_of_harmonic": 25, "four_phonon_percent_of_heat_carrying_phonons_scattering": 16, "tunnelling_percent_of_conductivity": 4}, "ground_state": {"method": "r²SCAN", "program": "dft", "energy_above_hull_meV_per_atom": 0, "magnetic_order": "ferromagnetic", "kind_of_order_is_decided_in_this_method": false}, "notes_on_the_results": {"notes": ["The conductivity would be 23% higher without four-phonon scattering, and 3% lower in the relaxation-time approximation.", "Our own correction for the longest sound waves, which phono3py's mesh samples poorly, gives 10% of the conductivity.", "The grains' walls are taken to scatter every phonon. The conductivity in grains includes 0.12 W/(m K) of tunnelling, which was calculated again with the walls' scattering added to the modes' widths. The values by axis within one grain include tunnelling.", "Tunnelling isn't calculated again for the mean values without four-phonon scattering and with one isotope of each element, but is held at 0.12 W/(m K).", "By the fitted force constants, the lowest optical mode at Γ is 65 cm⁻¹, moving the atoms mostly perpendicular to c, with 42% of its kinetic energy on La, 24% on As and 21% on Cu; and the lowest mode of the waves that double the cell, at Z, is 41 cm⁻¹, moving the atoms mostly perpendicular to c, with 81% of its kinetic energy on La. A mode can be low because its atoms are heavy, so these shares needn't show which atom is held most loosely.", "At 600 K its phonons are strongly damped. Heat then also shifts their frequencies, which is left out, and can change the value by a third or more.", "A separate calculation of its harmonic spectrum, by frozen waves, found no imaginary mode at its own wavevectors.", "The remaining notes are on the crystal's structure and ground state.", "The magnetic order is undecided, since the lowest states are too close to rank with confidence."]}, "run_times": {"this_property": ["Drawing of randomly displaced supercells: 2 s on 4 vCPUs (AMD EPYC).", "r²SCAN single point, 144 runs (spin-polarised): from 24 s (24 atoms, 36 k-points) to 2.1 min (40 atoms, 4×4×4 k-mesh) on 16 vCPUs (AMD EPYC), summing to 1.9 h.", "phono3py and FourPhonon, phonon Boltzmann transport with three-phonon scattering and randomly sampled four-phonon processes, after a fit of force constants to given forces (8 atoms, 1,183 three-phonon q-points): 2.6 min on 16 vCPUs (AMD EPYC).", "Together these used 32 vCPU-hours."]}}